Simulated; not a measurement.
{"material": "amorphous SiO₂/largely crystalline HfO₂ with an oxide layer of 50% Al and 50% Be, at 3.6×10¹⁴ cations/cm²", "family": "thinner and thicker dipole layers between amorphous silica and largely crystalline hafnia", "design": {"dopant": "Be", "codopant": "Al", "share": 50, "cations": 4}, "added_cations_1e14_per_cm2": {"Al": 1.81, "Be": 1.81}, "method": "Learned potentials made this structure. NEP89 quenched the two films, and PET-MAD relaxed them, and then, with every mass set to 25 u, melted the middle of the stack at 5000 K, held it at 3200 K for 4.5 ps, cooled it to 1400 K in 9 ps and then to 100 K, and relaxed it. r²SCAN at 500 eV (PAW, Γ point, dipole correction) then relaxed it for up to 12 steps, towards 0.12 eV/Å. Atoms tagged 0 stayed where the potentials put them, and those tagged 2 moved as one body. The undoped stacks' and crystalline oxides' values were calculated beforehand in the DFT code, with the same PAW files. A threshold shift is the vacuum step of a blank, which is the same stack with a layer of HfO₂, less this stack's. The blank's layer has as many cations as this one. What HSE06 adds to the blank is taken from a blank with eight. No cell was tested for whether bonds still join the silica to the hafnia.", "check_against_measurements": "At this dose the method failed its check. With La, Al and Y, mean shifts from the blank were 0.165 V off, where predicting no shift gives 0.166, though the three came out in the measured order. From the stack with no layer, which wasn't the check's zero, they were 0.05 V off. The measured values were interpolated or scaled from other doses, and the other elements and quantities are unchecked at this one. Measured with Al alone, in other stacks: +40 mV for each 10¹⁴/cm² (Suarez-Segovia et al., IEEE Electron Device Letters), and +0.12 V for 0.56 nm of its oxide (Zheng et al., IEEE Transactions on Electron Devices, 2022). No measured shift was compared for Be.", "limits": "There is no silicon channel, gate metal or fixed charge, and the layer was put at the interface by hand. The potentials have no explicit long-range electrostatics. PET-MAD's energies favour large dipoles more than r²SCAN's do, so it probably exaggerates differences between layers. The slab's free faces can set its gap. The melt's height is fixed by an assumed volume for each oxide, which the added thickness mostly repeats.", "note": "This is one small glass. Its step scatters from glass to glass by 0.6 to 1.2 V, depending on the layer, so only the mean of many is a prediction. A state's shares are as the DFT code divides it among the atoms, and another division would give other shares.", "zero_of_the_shifts": "The blank only adds HfO₂ to HfO₂, which should shift nothing, yet its vacuum step lies 0.21 ± 0.05 V from that of the stack with no layer, for an unknown cause. So the zero of these shifts is unsure by about that much, and those from the blank were mostly more negative than the measured ones.", "threshold_shift_of_all_cells_V": {"mean": 0.135, "standard_error": 0.071, "cells": 126, "mean_from_the_stack_with_no_layer": 0.341}, "r2SCAN": {"vacuum_step_hafnia_less_silica_eV": -2.166, "slab_gap_eV": 4.282, "highest_filled_state_shares": {"O": 0.94, "Si": 0.01, "Hf": 0.04, "Al": 0.0, "Be": 0.01}, "lowest_empty_state_shares": {"O": 0.39, "Si": 0.0, "Hf": 0.61, "Al": 0.0, "Be": 0.0}, "threshold_shift_V": 0.506, "largest_force_left_eV_per_angstrom": 0.081, "dopants": {"Al": {"effective_coordination_number": 3.81, "oxygen_bond_angstrom": 1.77, "share_of_its_oxygens_on_Si": 0.5, "share_of_its_oxygens_on_Hf": 0.62}, "Be": {"effective_coordination_number": 3.29, "oxygen_bond_angstrom": 1.565, "share_of_its_oxygens_on_Si": 0.33, "share_of_its_oxygens_on_Hf": 0.67}}, "Si_O_Si_bridges": 42, "oxygens_on_one_Si": 13, "O_O_bonds": 0}, "structure_from_the_learned_potentials": {"cell_angstrom": [10.5, 10.5, 27.0], "elements": "O Si O O O O Si O O O Si O O O Si O O Si O Si O Si O O O Si O Si Si O Si Si O O O O Si O O O O O Si O O O O O Si Si Si Si O O O O O O O O Si O O Si Si Si O O Si O Si O O Hf O Hf Hf Hf Hf O Hf O Hf Hf O O Hf O Hf O Hf O Hf O O Hf O O O Hf O Hf O O O O O O O O O O Hf O O O O O O O O O O O Hf Hf Hf O Hf O O Hf O O O O Hf O Hf O Hf O O O Al Be O O Be Al O O O", "tags": "010100001001101001000101011101000010001111011110110101011011111010010011112211221221121212112222111112212221122121222111122212211112121112222121111111111", "positions_angstrom": [[2.121, 7.28, 5.025], [5.832, 8.679, 9.691], [10.264, 1.556, 7.76], [5.398, 3.584, 13.065], [2.691, 8.242, 7.514], [8.355, 8.876, 6.579], [4.831, 10.38, 5.908], [0.05, 10.174, 5.799], [6.305, 2.161, 10.957], [6.27, 8.581, 8.147], [0.687, 0.964, 6.536], [2.418, 10.155, 12.022], [1.605, 2.516, 9.517], [10.127, 7.461, 5.396], [1.315, 10.488, 13.187], [0.096, 8.623, 7.812], [5.405, 4.219, 6.174], [6.268, 5.728, 9.681], [1.073, 3.748, 7.364], [0.381, 2.865, 8.519], [3.674, 9.359, 5.33], [9.129, 4.867, 9.906], [3.021, 3.514, 5.501], [7.619, 0.271, 12.293], [0.8, 4.905, 5.041], [3.854, 5.663, 16.86], [7.865, 3.424, 14.932], [5.3, 3.349, 11.484], [0.868, 6.426, 5.608], [5.762, 4.732, 10.815], [1.425, 3.586, 5.789], [3.498, 0.993, 8.131], [4.831, 1.484, 5.434], [4.603, 10.494, 7.501], [6.616, 10.039, 10.123], [6.742, 6.724, 6.417], [9.913, 8.779, 6.349], [4.023, 2.496, 7.733], [3.395, 0.67, 9.711], [2.335, 4.966, 10.123], [9.002, 4.898, 11.525], [10.332, 5.886, 9.585], [6.857, 8.356, 6.661], [0.9, 6.144, 11.962], [1.398, 9.734, 14.606], [9.618, 3.443, 9.34], [6.288, 7.232, 10.281], [1.055, 6.288, 7.227], [1.234, 6.112, 10.39], [9.965, 5.696, 12.586], [1.317, 7.613, 8.117], [8.975, 0.296, 13.12], [0.813, 2.128, 5.386], [10.347, 10.258, 12.448], [2.126, 0.716, 7.278], [3.77, 2.994, 11.076], [7.117, 8.576, 16.231], [6.137, 9.443, 5.665], [7.764, 5.309, 9.21], [1.694, 7.479, 9.687], [3.692, 10.213, 10.994], [1.225, 3.369, 11.869], [2.6, 6.812, 16.424], [5.452, 5.758, 6.788], [6.379, 0.582, 11.33], [3.242, 7.932, 5.996], [4.287, 6.706, 6.181], [4.3, 8.866, 10.275], [4.372, 2.923, 6.19], [5.309, 5.519, 8.394], [2.278, 3.433, 10.678], [8.673, 10.032, 14.53], [2.729, 1.707, 16.139], [8.034, 0.187, 16.558], [2.576, 3.379, 19.954], [4.327, 4.793, 20.44], [8.189, 7.674, 14.544], [9.48, 3.165, 17.751], [4.326, 10.04, 20.454], [6.081, 5.905, 20.16], [6.228, 8.044, 18.024], [9.575, 3.375, 19.958], [0.826, 4.791, 20.44], [2.837, 8.308, 17.778], [2.144, 10.08, 17.328], [2.576, 0.653, 20.158], [9.428, 8.143, 17.875], [4.325, 8.666, 21.925], [0.923, 0.625, 16.058], [7.822, 3.418, 21.913], [4.178, 0.439, 16.741], [4.923, 5.705, 15.662], [9.577, 2.124, 21.542], [2.576, 8.627, 19.97], [4.323, 3.421, 21.911], [0.828, 10.039, 20.454], [9.925, 9.909, 17.01], [9.831, 4.471, 16.269], [0.768, 2.05, 17.792], [0.786, 5.864, 16.772], [9.33, 7.07, 13.071], [7.828, 4.791, 20.444], [0.826, 6.225, 21.971], [7.726, 9.689, 18.345], [4.327, 0.982, 21.97], [6.074, 3.381, 19.956], [6.074, 8.628, 19.97], [4.487, 6.971, 17.898], [7.731, 1.831, 17.712], [0.827, 0.981, 21.972], [0.829, 3.42, 21.911], [9.762, 7.17, 16.1], [2.577, 7.372, 21.549], [4.301, 4.544, 18.164], [7.832, 6.225, 21.974], [9.576, 0.648, 20.162], [6.079, 0.653, 20.16], [6.041, 0.337, 15.751], [0.746, 4.603, 18.356], [4.212, 9.029, 15.903], [0.854, 7.459, 18.143], [9.578, 5.903, 20.156], [9.575, 8.624, 19.969], [4.326, 6.226, 21.969], [6.126, 3.105, 17.896], [7.825, 10.038, 20.456], [6.077, 2.129, 21.541], [4.37, 1.886, 18.179], [2.59, 3.008, 17.791], [6.478, 8.304, 13.781], [4.5, 9.628, 18.354], [2.577, 2.13, 21.54], [5.506, 3.114, 16.061], [2.575, 5.905, 20.155], [4.903, 0.263, 11.956], [7.827, 7.025, 18.32], [6.09, 4.388, 14.708], [7.827, 0.98, 21.975], [9.578, 7.371, 21.549], [0.827, 8.666, 21.925], [6.078, 7.374, 21.551], [2.548, 4.525, 16.466], [7.822, 8.665, 21.927], [7.773, 4.295, 18.301], [0.298, 2.889, 13.187], [8.856, 4.664, 15.02], [9.248, 1.935, 13.321], [7.696, 5.775, 14.806], [8.782, 2.318, 14.747], [5.744, 9.143, 15.082], [9.518, 1.695, 15.935], [1.231, 1.534, 13.86], [10.148, 4.529, 13.764]]}, "structure_after_r2SCAN": {"cell_angstrom": [10.5, 10.5, 27.0], "elements": "O Si O O O O Si O O O Si O O O Si O O Si O Si O Si O O O Si O Si Si O Si Si O O O O Si O O O O O Si O O O O O Si Si Si Si O O O O O O O O Si O O Si Si Si O O Si O Si O O Hf O Hf Hf Hf Hf O Hf O Hf Hf O O Hf O Hf O Hf O Hf O O Hf O O O Hf O Hf O O O O O O O O O O Hf O O O O O O O O O O O Hf Hf Hf O Hf O O Hf O O O O Hf O Hf O Hf O O O Al Be O O Be Al O O O", "tags": "010100001001101001000101011101000010001111011110110101011011111010010011112211221221121212112222111112212221122121222111122212211112121112222121111111111", "positions_angstrom": [[2.121, 7.28, 5.025], [5.83, 8.67, 9.694], [10.264, 1.556, 7.76], [5.454, 3.584, 13.149], [2.691, 8.242, 7.514], [8.355, 8.876, 6.579], [4.831, 10.38, 5.908], [0.05, 10.174, 5.799], [6.301, 2.137, 11.058], [6.27, 8.581, 8.147], [0.687, 0.964, 6.536], [2.422, 10.152, 12.029], [1.611, 2.514, 9.517], [10.127, 7.461, 5.396], [1.351, 10.451, 13.233], [0.096, 8.623, 7.812], [5.405, 4.219, 6.174], [6.233, 5.706, 9.711], [1.073, 3.748, 7.364], [0.381, 2.865, 8.519], [3.674, 9.359, 5.33], [9.122, 4.841, 9.956], [3.021, 3.514, 5.501], [7.631, 0.228, 12.376], [0.8, 4.905, 5.041], [3.974, 5.498, 17.046], [7.959, 3.287, 15.098], [5.293, 3.337, 11.564], [0.868, 6.426, 5.608], [5.704, 4.712, 10.842], [1.425, 3.586, 5.789], [3.498, 0.993, 8.131], [4.831, 1.484, 5.434], [4.603, 10.494, 7.501], [6.627, 10.01, 10.178], [6.742, 6.724, 6.417], [9.913, 8.779, 6.349], [4.023, 2.496, 7.733], [3.414, 0.68, 9.721], [2.317, 4.946, 10.147], [9.033, 4.827, 11.583], [10.303, 5.885, 9.633], [6.857, 8.356, 6.661], [0.916, 6.094, 11.994], [1.478, 9.678, 14.649], [9.619, 3.442, 9.339], [6.26, 7.218, 10.293], [1.055, 6.288, 7.227], [1.222, 6.1, 10.409], [10.006, 5.609, 12.646], [1.317, 7.613, 8.117], [8.989, 0.216, 13.211], [0.813, 2.128, 5.386], [10.367, 10.187, 12.542], [2.126, 0.716, 7.278], [3.752, 2.983, 11.173], [7.244, 8.434, 16.382], [6.137, 9.443, 5.665], [7.741, 5.278, 9.293], [1.669, 7.466, 9.695], [3.698, 10.207, 10.999], [1.199, 3.304, 11.881], [2.716, 6.639, 16.606], [5.452, 5.758, 6.788], [6.394, 0.548, 11.395], [3.242, 7.932, 5.996], [4.287, 6.706, 6.181], [4.294, 8.867, 10.262], [4.372, 2.923, 6.19], [5.309, 5.519, 8.394], [2.27, 3.412, 10.704], [8.71, 9.956, 14.629], [2.826, 1.537, 16.276], [8.125, 0.044, 16.698], [2.686, 3.175, 20.117], [4.436, 4.59, 20.603], [8.289, 7.529, 14.679], [9.592, 3.014, 17.881], [4.436, 9.837, 20.616], [6.19, 5.702, 20.323], [6.312, 7.896, 18.164], [9.685, 3.172, 20.121], [0.936, 4.587, 20.603], [2.936, 8.132, 17.947], [2.243, 9.886, 17.416], [2.686, 0.45, 20.32], [9.503, 7.984, 18.015], [4.435, 8.463, 22.088], [1.014, 0.467, 16.174], [7.932, 3.214, 22.076], [4.266, 0.261, 16.899], [5.061, 5.561, 15.865], [9.687, 1.921, 21.705], [2.685, 8.424, 20.133], [4.432, 3.218, 22.074], [0.937, 9.835, 20.616], [10.01, 9.741, 17.114], [9.955, 4.31, 16.38], [0.873, 1.88, 17.933], [0.891, 5.708, 16.933], [9.377, 6.976, 13.166], [7.938, 4.587, 20.606], [0.936, 6.022, 22.134], [7.84, 9.523, 18.497], [4.437, 0.778, 22.133], [6.183, 3.177, 20.119], [6.184, 8.425, 20.133], [4.577, 6.791, 18.114], [7.83, 1.67, 17.854], [0.937, 0.777, 22.135], [0.939, 3.216, 22.074], [9.846, 7.012, 16.251], [2.686, 7.168, 21.712], [4.418, 4.364, 18.338], [7.942, 6.021, 22.137], [9.686, 0.444, 20.325], [6.188, 0.45, 20.323], [6.122, 0.171, 15.912], [0.825, 4.432, 18.504], [4.365, 8.812, 16.126], [0.939, 7.3, 18.293], [9.687, 5.7, 20.319], [9.684, 8.421, 20.132], [4.436, 6.023, 22.132], [6.236, 2.942, 18.042], [7.935, 9.835, 20.618], [6.186, 1.925, 21.704], [4.483, 1.708, 18.319], [2.701, 2.827, 17.939], [6.576, 8.152, 13.938], [4.583, 9.463, 18.532], [2.687, 1.926, 21.702], [5.612, 2.981, 16.207], [2.685, 5.702, 20.318], [4.908, 0.216, 11.988], [7.898, 6.867, 18.466], [6.181, 4.257, 14.84], [7.936, 0.776, 22.138], [9.688, 7.168, 21.712], [0.936, 8.463, 22.088], [6.188, 7.17, 21.714], [2.669, 4.359, 16.648], [7.932, 8.462, 22.09], [7.893, 4.121, 18.458], [0.328, 2.816, 13.23], [8.947, 4.539, 15.148], [9.296, 1.845, 13.447], [7.78, 5.642, 14.948], [8.885, 2.191, 14.895], [5.857, 8.975, 15.249], [9.618, 1.549, 16.073], [1.294, 1.488, 13.907], [10.19, 4.446, 13.834]]}, "run_times": ["melt and quench of 2 cells with the learned potential PET-MAD, 64 runs (153 atoms): 2,022 to 5,559 s each on 4 vCPUs (AMD EPYC, Intel Xeon).", "r²SCAN relaxation, 128 runs (153 atoms): 87 to 717 s each on 16 vCPUs (AMD EPYC, Intel Xeon).", "HSE06 single point, 4 runs (153 atoms): 352 to 826 s each on 16 vCPUs (AMD EPYC, Intel Xeon)."]}